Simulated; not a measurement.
{"fragment": "CH", "formula": "CH", "covered_by": "N*, 4 in the cell, or 3.9 a nm²", "face": "Ir(111)", "about": "Part of a network of reactions for the thermal atomic layer deposition of Ir on itself. The slab was cut from the crystal at rev-vdW-DF2's lattice (a = 3.859 Å), and is 11.1 Å thick, with its lowest 67% of atoms held. In rev-vdW-DF2's tests of this slab with Cl, CO and an adatom, a finer k-mesh than the energies' moved an energy of adsorption by up to 0.02 eV (1.0%), a wider cell (where the site was the same) by 0.05 eV (2.3%), and more held layers by 0.06 eV (2.9%), where the percentages are of those energies' mean size.", "method": "Plane-wave PAW DFT in our DFT code. rev-vdW-DF2 made the structures and vibrations, from starts that learned potentials proposed, and r²SCAN+rVV10, optB88-vdW and RPBE are single points on those structures. optB88-vdW is close kin to rev-vdW-DF2, so their agreement shows little. RPBE has no dispersion, so it binds large fragments too weakly, to the slab and to each other. A star marks what is adsorbed. Energies are electronic, with no zero-point energy unless they say so. PET-MAD ran with D3 dispersion. The slab is Ir96, with its lowest 64 atoms held, in a cell of 1.03 nm² by 27.5 Å, with a dipole correction. Its k-mesh is 2×2 shifted for structures and 3×3 shifted for energies, which are extrapolated from a Gaussian smearing of 0.2 eV. Each energy had a search for lower electronic states. rev-vdW-DF2's also tested for a magnet, and the other methods have spin only where it found one. In a bond or a structure the slab's atoms are marked (s) and the layer's (l), and z is from the slab's highest atom under the layer alone. Atoms count as bonded within 1.22 times the sum of their covalent radii plus 0.1 Å, and hollows of different stacking aren't told apart. Wavenumbers are with the slab held still, so by the reduced mass the stretch of a bond to one of its atoms is too low, by up to about half where that atom is much the lighter. The layer is held still too, so the stretch of a heavy atom's bond to one of its light atoms can be several times too low. The layer's copies are spectators, and whatever the equation names is added to them. Every structure has that same count, which stay whole on the slab but are arranged anew, and its energy is taken against the layer alone, as its own search arranged it, which needn't be the lowest way. What is added can squeeze the spectators into the rest of a small cell, which can cost more than on a wide face at this coverage. Only a metal atom that is added, bare or in a complex, may bond to spectators, and not if one of its ligands is their like. Any other bond to one counts as another species, and so as another step. Whether such a layer would form, or last at a process's temperature, isn't tested here.", "the_layer_alone_in_rev-vdW-DF2": {"copies_by_their_bonds": {"N to 3 Ir": 4}}, "known_errors": ["Against 9 binding energies of H, O and small molecules on Ru, Rh and Ir, derived from measurements, the mean absolute error was 0.33 eV (29% of the mean size) in rev-vdW-DF2, 0.49 (43%) in r²SCAN+rVV10, 0.33 (29%) in optB88-vdW and 0.29 (25%) in RPBE. In rev-vdW-DF2, all of them were too strong. RPBE's error is mostly that of NH₃ and two alkanes, which it binds too weakly or not at all. In rev-vdW-DF2, 7 differences between them of over 0.2 eV (0.61 on average) were 25% off, and 100% had the right sign. So rev-vdW-DF2 missed our pass mark (0.2 eV and 25%, with differences under 50% off and 85% right in sign). Trends between faces are barely tested. No measured case had a halogen, a precursor or a large ligand, or was on Mo or a compound.", "That check is of clean faces. Among spectators only two values were checked, water's binding among O on Ru and CO's barrier to burning among O on Rh (with 0.44 of a layer, against the measured 0.5), and the mean absolute error was 0.18 eV (20% of the mean size) in rev-vdW-DF2, 0.33 (37%) in r²SCAN+rVV10, 0.18 (21%) in optB88-vdW and 0.27 (30%) in RPBE. These are too few for a pass.", "A lower arrangement may exist. A fragment that is no step's reactant has seldom had such a start.", "Of 161 random states and tops on covered faces, a search twice as long from another seed found one lower by over 0.1 eV for 29 (18%), by 1.12 eV at most, and only a higher one for 25. It found one for 1 of the 2 that had none.", "In 14 random cases with no spin in the narrower cells, VASP's r²SCAN+rVV10 gave the saddles' heights over their two ends within 0.008 eV of this program's on average (1.0% of their mean size), and 0.04 eV at worst."], "search": "The learned potential PET-MAD relaxed 72 starts, and then 32 changes to the lowest. Some were set aside, as it bonded to a spectator (11 starts). Another learned potential relaxed the lowest again. DFT relaxed 4 of the proposed structures.", "reaction": "CH4(g) → CH* + 1.5 H2(g)", "its_energy_eV": {"covered": {"rev-vdW-DF2": 0.85, "r²SCAN+rVV10": 0.88, "optB88-vdW": 0.91, "RPBE": 1.24, "range": "0.39 eV, 40% of their mean size (0.06 eV without RPBE)", "signs": "agree"}, "clean": {"rev-vdW-DF2": 0.41, "r²SCAN+rVV10": 0.41, "optB88-vdW": 0.49, "RPBE": 0.82}}, "rise_from_the_clean_face_eV": {"rev-vdW-DF2": 0.44, "r²SCAN+rVV10": 0.46, "optB88-vdW": 0.42, "RPBE": 0.42, "range": "0.04 eV, 9% of their mean size (0.04 eV without RPBE)", "signs": "agree"}, "in_rev-vdW-DF2": {"bonded": "C to 3 Ir", "bonded_on_the_clean_face": "C to 3 Ir", "bonds_to_the_slab_Å": {"C1–Ir(s)": [2.01, 2.02, 2.02]}, "own_bonds_Å": {"C1–H2": 1.1}, "bader_charge_e": -0.28, "bader_charges_e": {"C1": -0.39, "H2": 0.12}, "work_function_eV": {"the_layer_alone": 5.93, "with_it": 5.72}, "wavenumbers_cm-1": "415 424 667 737 739 3030", "to_the_nearest_spectators_Å": ["C1–N(l) 4.16", "C1–N(l) 4.18", "C1–N(l) 4.18"], "structure_Å": "C1 0.00 0.00 1.29; H2 0.01 0.00 2.39; Ir(s) 0.04 -1.56 0.02; Ir(s) -1.39 0.73 0.02; Ir(s) 1.32 0.83 0.02; N(l) 4.08 -0.79 1.10; N(l) -2.74 -3.15 1.11; N(l) -1.28 3.98 1.14"}, "run_times": ["a search for a fragment's layers with the learned potential PET-MAD (116 atoms): 1,474 s on 16 vCPUs (AMD EPYC).", "anneals by molecular dynamics, and relaxations with a learned potential, and not DFT (100 atoms): 90 s on one shared H100.", "relaxations with a learned potential, and not DFT, 2 runs (100 to 102 atoms): 1 s each on one shared H100.", "rev-vdW-DF2 relaxation of a slab in our DFT code, 8 runs (100 to 102 atoms): 60 to 179 s each on 16 vCPUs (AMD EPYC).", "rev-vdW-DF2 single point on a slab in our DFT code, with a search for lower electronic states, 3 runs (100 to 102 atoms): 98 to 606 s each on 16 vCPUs (AMD EPYC, Intel Xeon).", "a search for a fragment's poses with the learned potential PET-MAD (98 atoms): 98 s on 16 vCPUs (AMD EPYC).", "a search for a fragment's poses among spectators with the learned potential PET-MAD (102 atoms): 321 s on 16 vCPUs (AMD EPYC).", "r²SCAN+rVV10 single point on a slab in our DFT code, with a search for lower electronic states, 2 runs (100 to 102 atoms): 194 to 812 s each on 16 vCPUs (AMD EPYC, Intel Xeon).", "optB88-vdW single point on a slab in our DFT code, with a search for lower electronic states, 2 runs (100 to 102 atoms): 56 to 241 s each on 16 vCPUs (AMD EPYC, Intel Xeon).", "RPBE single point on a slab in our DFT code, with a search for lower electronic states, 2 runs (100 to 102 atoms): 61 to 73 s each on 16 vCPUs (AMD EPYC).", "rev-vdW-DF2 force constants of an adsorbate by finite differences in our DFT code (102 atoms): 282 s on 16 vCPUs (AMD EPYC)."]}